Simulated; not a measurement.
{"formula": "La3Cr2C6", "space_group": "P6_3/m", "property": "electric field gradients and quadrupole couplings", "method": {"name": "r²SCAN", "program": "dft", "known_error": "In our tests on 74 crystals, none a known magnet or with a U, 83 quadrupole couplings lay typically 10% from the measured ones, but small ones can be far off, and in four salts with nearly degenerate d orbitals Fe's Mössbauer splittings were mostly 1.6 to 3 times too large."}, "notes": ["The gradients are for atoms at rest. Vzz is the tensor's principal value of largest size. A coupling is the size of eQVzz/h, for the isotope's tabulated quadrupole moment Q (Stone, IAEA, INDC(NDS)-0833, 2021). A site's number counts its element's sites in the structure's order.", "The gradients are those of the magnetic state, whose order, uneven filling of the orbitals or slight distortion can give a site a gradient or an asymmetry that the structure's symmetry forbids. Where it makes a site's atoms differ, the largest is given. An NQR line leaves out the hyperfine field of that order, which would split it.", "The remaining notes are on the crystal's structure and ground state.", "r²SCAN can choose the wrong magnetic order, or give one to a crystal that really has none."], "caution": "Some of these results are doubtful; see the notes after them.", "values": {"sites": {"La": {"Vzz_1e21_V_per_m2": 4.95, "asymmetry": 0.44, "Vzz_axis": "at right angles to c", "isotope": "139La", "quadrupole_coupling_size_MHz": 24.7, "highest_NQR_line_MHz": 5.18}, "Cr1": {"Vzz_1e21_V_per_m2": 0.155, "asymmetry": 0.95, "isotope": "53Cr", "quadrupole_coupling_size_MHz": 0.561, "highest_NQR_line_MHz": 0.32}, "Cr2": {"Vzz_1e21_V_per_m2": 8.44, "asymmetry": 0.01, "isotope": "53Cr", "quadrupole_coupling_size_MHz": 30.6, "highest_NQR_line_MHz": 15.3}, "C1": {"Vzz_1e21_V_per_m2": -2.01, "asymmetry": 0.3}, "C2": {"Vzz_1e21_V_per_m2": -3.4, "asymmetry": 0.28}}}, "structure": {"cell": {"a": 8.386, "c": 5.341}, "sites": [["La", "6h", 0.3901, 0.0818, 0.25], ["Cr", "2b", 0, 0, 0], ["Cr", "2c", "1/3", "2/3", 0.25], ["C", "6h", 0.0489, 0.8166, 0.25], ["C", "6h", 0.1504, 0.7291, 0.25]], "relaxed_in": "r²SCAN", "starting_structure": "a guess, made by putting other elements into another crystal's structure, and relaxing or resizing it with learned potentials"}, "ground_state": {"method": "r²SCAN", "program": "dft", "energy_above_hull_meV_per_atom": 0, "magnetic_order": "antiferromagnetic"}, "notes_on_the_results": {"notes": ["Where the asymmetry is near 1, Vzz's sign and axis say little.", "The remaining notes are on the crystal's structure and ground state.", "A non-collinear magnetic order, of which none was calculated, is likely to be lower.", "Calculated moments can open a gap as narrow as this crystal's in one that is really a metal, as r²SCAN's do in TaSe₂, though a real gap may also be wider."]}, "run_times": {"this_property": ["r²SCAN single point with electric field gradients (44 atoms, 144 k-points, spin-polarised): 85 s on 16 vCPUs (AMD EPYC)."]}}